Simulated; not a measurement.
{"formula": "SiO2", "space_group": "P3_221", "property": "a dopant's or impurity's charge states, levels and formation energy", "of": {"defect": "F on O's site"}, "series": ["Guests on O's site in SiO2 (P3_221)", "F on O's site in different crystals"], "results": {"r²SCAN": {"method": {"name": "r²SCAN supercell at one k-point, searched from several starting structures in PBEsol, corrected for its size, and set against HSE06's band edges, with the energies of the states that are stable or nearly so from a larger supercell of 162 atoms", "program": "VASP 6.6.1 for the supercells and the alignment of the band edges, and our DFT code for the host's permittivities, gap in HSE06 and competing phases, with our own scripts for the search, the relaxations and the size correction", "known_error": "As it's run here, 16 levels of single donors were 0.12 eV from measured ones on average, or 39% of their mean depth. It gave no value for 4 more, which may be the harder ones. The tests of the method as it's run here weren't blind: the calculation, and our rules for which values count, were refined after results on those cases had been seen, though nothing was fitted to them. With earlier builds and no larger supercell, a blind test missed our pass mark on 20 donors, whose depths were 0.15 eV from measured ones on average (75% of the mean depth). Formation energies were checked only for 8 interstitial 3d metals in Si, and were 0.43 eV (16%) from measured ones on average, and mostly too low.", "formation_energies": "They are VASP's, all lowered by 0.15 eV, which is our DFT code's difference from it on single points at a charge of +1, each with its own elements. That is because VASP's PAW files here are lighter."}, "values": {"host_band_gap_in_HSE06_eV": 7.79, "stable_charges": [1, -1], "transition_levels": [{"charges": "+1/-1", "above_valence_band_eV": 5.24, "below_conduction_band_eV": 2.55}], "formation_energy_with_fermi_level_at_valence_band_top_eV": {"+1": -2.91, "0": 2.55, "-1": 7.57}, "formation_energy_with_fermi_level_in_mid_gap_eV": 0.99, "growth_for_these_energies": {"favours_the_defect": "most", "chemical_potentials_from_elements_at_0_K_eV": {"F": -4.27, "O": -4.53}, "in_equilibrium_with": ["elemental Si", "solid SiOF₂ from our own calculations"]}, "capture_of_a_carrier": {"charge_before": -1, "captures": "hole", "zero_phonon_line_eV": 5.01, "relaxation_energy_eV": 2.75, "mean_phonon_energy_meV": 62, "huang_rhys_factor": null, "classical_barrier_to_nonradiative_capture_eV": 0.47, "emission_peak_if_radiative_eV": 2.27, "emission_width_at_300_K_eV": 1.06}}, "bader_charges": {"method": "Bader's partition of r²SCAN's density in our DFT code, on VASP's structures and spins, in units of e. They are usually much smaller than formal charges.", "by_the_cell's_charge": {"+1": {"guest": -0.9, "atom_that_it_replaces": -1.68, "nearest_neighbours": [{"element": "Si", "count": 2, "mean_charge": 3.36, "in_the_perfect_crystal": 3.37}]}, "−1": {"guest": -0.89, "atom_that_it_replaces": -1.68, "nearest_neighbours": [{"element": "Si", "count": 1, "mean_charge": 3.0, "in_the_perfect_crystal": 3.37}]}}}, "second_code": {"method": "Our DFT code repeated the stable states in r²SCAN as single points on VASP's structures and spins, with its own PAW files and its own energies of the elements. It then searched each for a lower electronic state, with the spin free and the atoms held. The structures, the band edges, any change in a larger supercell and any hydrogen-like estimate are taken from the first calculation, so those aren't checked.", "levels_above_valence_band": {"(+1/−1)": {"VASP_eV": 5.24, "dft_eV": 5.26, "difference_as_percent_of_the_gap": 0.3}}, "formation_energy_from_the_elements_in_mid_gap": {"dft_eV": 1.25, "difference_as_percent": -10.6}, "search_by_charge": {"+1": "It found no state more than 0.05 eV lower.", "−1": "It found no state more than 0.05 eV lower."}}, "g0w0": {"method": "Our DFT code ran G₀W₀ from r²SCAN, without spin–orbit coupling, on the host's own cell, with a k-mesh of 3×3×3, and on the defect's closed shells, with the supercell's 72 sites and one k-point. A closed shell's quasiparticle gives the level with the atoms held, and our own code corrects that for the cell's size, taking its charge as a point. VASP's energy of the relaxation that follows is added where an electron leaves, and subtracted where one arrives. A level that takes several electrons at once is the mean of its steps. These levels weren't converged in the cell's size or checked against measurements, and a d or f level can depend strongly on the functional from which G₀W₀ starts.", "host's_gap_eV": 9.7, "levels": {"(+1/−1)": {"r²SCAN's_level_as_percent_of_HSE06's_gap": 67, "G₀W₀'s_level_above_its_valence_band_eV": 6.47, "as_percent_of_its_gap": 67, "steps": [{"from_charge": 1, "to_charge": 0, "G₀W₀'s_level_with_the_atoms_held_eV": 9.12, "r²SCAN's_relaxation_energy_eV": 2.09, "change_in_a_larger_supercell_eV": -0.03}, {"from_charge": -1, "to_charge": 0, "G₀W₀'s_level_with_the_atoms_held_eV": 3.23, "r²SCAN's_relaxation_energy_eV": 2.75, "change_in_a_larger_supercell_eV": -0.04}]}}}}, "HSE06": {"method": {"name": "HSE06 supercell at one k-point, with the atoms relaxed from where r²SCAN left them after a search in PBEsol, and also from where the other hybrid did, and corrected for its size, with r²SCAN's changes of energy in a larger supercell of 162 atoms", "program": "Our DFT code, after the semilocal runs in VASP 6.6.1, with our own scripts for the search, the relaxations and the size correction", "known_error": "As it's run here, 19 levels of single donors were 0.10 eV from measured ones on average, or 32% of their mean depth. It gave no value for 1 more, which may be the harder ones. The tests of the method as it's run here weren't blind: the calculation, and our rules for which values count, were refined after results on those cases had been seen, though nothing was fitted to them. With an earlier build of VASP, no larger supercell and the atoms held, a blind test missed our pass mark on 20 donors, whose depths were 0.13 eV from measured ones on average (59% of the mean depth)."}, "values": {"host_band_gap_eV": 7.82, "stable_charges": [1, -1], "transition_levels": [{"charges": "+1/-1", "above_valence_band_eV": 5.23, "below_conduction_band_eV": 2.59}]}}, "DD-RSH-CAM": {"method": {"name": "DD-RSH-CAM supercell at one k-point, with the atoms relaxed from where r²SCAN left them after a search in PBEsol, and also from where the other hybrid did, and corrected for its size, with r²SCAN's changes of energy in a larger supercell of 162 atoms", "program": "Our DFT code, after the semilocal runs in VASP 6.6.1, with our own scripts for the search, the relaxations and the size correction", "known_error": "As it's run here, 20 levels of single donors were 0.15 eV from measured ones on average, or 50% of their mean depth, and mostly too deep. The tests of the method as it's run here weren't blind: the calculation, and our rules for which values count, were refined after results on those cases had been seen, though nothing was fitted to them. With an earlier build of VASP, no larger supercell and the atoms held, a blind test missed our pass mark on 17 donors, whose depths were 0.19 eV from measured ones on average (79% of the mean depth)."}, "values": {"host_band_gap_eV": 10.96, "stable_charges": [1, -1], "transition_levels": [{"charges": "+1/-1", "above_valence_band_eV": 7.47, "below_conduction_band_eV": 3.49}]}}}, "formation_energy_from_the_elements_in_mid_gap": {"about": "The guest comes from its element at 0 K, and any atom that it replaces returns to its own, so no compound limits their chemical potentials. The Fermi level is in the middle of HSE06's gap, and each method has its own lowest charge there. The elements have r²SCAN's structures and magnetic orders in each method, but for weak moments and moves worth under 0.05 eV, and any change that r²SCAN found in a larger supercell is added in each. Unless it's noted otherwise, the r²SCAN and rev-vdW-DF2 values are VASP's, shifted by our DFT code's difference from it on single points in r²SCAN. The HSE06 value comes from the same code and supercells as its levels, with no dispersion forces. The rev-vdW-DF2 value comes from single points in VASP on r²SCAN's structures and spins, at each charge within 0.5 eV of the lowest in r²SCAN. HSE06's and rev-vdW-DF2's formation energies haven't been checked against measurements.", "r²SCAN": {"program": "VASP, shifted towards our DFT code", "charge": 1, "energy_eV": 1.25}, "HSE06": {"program": "our DFT code", "charge": 1, "energy_eV": 1.29, "by_charge_with_fermi_level_at_valence_band_top_eV": {"+1": -2.62, "−1": 7.84}}, "rev-vdW-DF2": {"program": "VASP, shifted towards our DFT code", "charge": 1, "energy_eV": 1.26}, "agreement": {"on_the_sign": "they agree", "spread_eV": 0.04, "spread_as_percent_of_the_mean_size": 3}}, "explaining_quantities": {"about": "These are for the first supercell, and the charges that came out stable, except those whose energy is only an estimate. Each functional relaxes from the last one's structure, and stops once it's predicted to gain under 8 meV more (16 in r²SCAN, after its first step), so distances may be a few hundredths of an Å off its own minimum, or still the last one's. One k-point can split bonds that should be equal, by as much as 6% for a soft centre in a narrow gap, and so a splitting of that size doesn't show a real distortion. A guest's move off its site may be false too. Orbitals are Kohn–Sham ones at the supercell's one k-point, which misses the band edges, and count from that functional's own valence-band top with no correction for the cell's charge, so they aren't transition levels. The nearest atoms needn't all be bonded.", "host_band_edges_on_r²SCAN's_structure_with_the_mean_potentials_aligned": {"r²SCAN": {"valence_band_top_eV": 0.0, "conduction_band_bottom_eV": 6.6}, "HSE06": {"valence_band_top_eV": -0.89, "conduction_band_bottom_eV": 6.9}}, "host_static_permittivity_in_r²SCAN_principal_values": [4.4, 4.4, 4.6], "r²SCAN": {"moments_and_shares": "within VASP's atomic spheres", "nearest_atoms_of_the_replaced_atom_Å": {"Si": [1.61, 1.62]}, "by_charge": {"+1": {"no_atom_moved_in_this_functional": true, "nearest_atoms_Å": {"Si": [1.74, 1.77]}, "guest_off_its_site_Å": 0.14, "largest_move_of_a_host_atom_Å": 0.2, "the_cell's_moment_μB": 0, "highest_filled_orbital": {"eV": -0.1, "percent_on_the_guest": 0}, "lowest_empty_orbital": {"eV": 6.67, "percent_on_the_guest": 5}}, "-1": {"nearest_atoms_Å": {"Si": [1.71], "O": [2.34]}, "guest_off_its_site_Å": 1.4, "largest_move_of_a_host_atom_Å": 0.45, "the_cell's_moment_μB": 0, "highest_filled_orbital": {"eV": 2.15, "percent_on_the_guest": 23}, "lowest_empty_orbital": {"eV": 7.19, "percent_on_the_guest": 1}}}}, "HSE06": {"moments_and_shares": "Hirshfeld's and Voronoi's, in our DFT code", "nearest_atoms_of_the_replaced_atom_Å": {"Si": [1.61, 1.61]}, "by_charge": {"+1": {"nearest_atoms_Å": {"Si": [1.73, 1.76]}, "guest_off_its_site_Å": 0.13, "largest_move_of_a_host_atom_Å": 0.18, "the_cell's_moment_μB": 0, "highest_filled_orbital": {"eV": -0.11, "percent_on_the_guest": 0}, "lowest_empty_orbital": {"eV": 7.92, "percent_on_the_guest": 8}}, "-1": {"nearest_atoms_Å": {"Si": [1.7], "O": [2.37]}, "guest_off_its_site_Å": 1.52, "largest_move_of_a_host_atom_Å": 0.59, "the_cell's_moment_μB": 0, "highest_filled_orbital": {"eV": 2.22, "percent_on_the_guest": 14}, "lowest_empty_orbital": {"eV": 8.4, "percent_on_the_guest": 1}}}}, "DD-RSH-CAM": {"moments_and_shares": "Hirshfeld's and Voronoi's, in our DFT code", "nearest_atoms_of_the_replaced_atom_Å": {"Si": [1.59, 1.59]}, "by_charge": {"+1": {"nearest_atoms_Å": {"Si": [1.71, 1.73]}, "guest_off_its_site_Å": 0.13, "largest_move_of_a_host_atom_Å": 0.17, "the_cell's_moment_μB": 0, "highest_filled_orbital": {"eV": -0.1, "percent_on_the_guest": 0}, "lowest_empty_orbital": {"eV": 11.1, "percent_on_the_guest": 6}}, "-1": {"nearest_atoms_Å": {"Si": [1.66], "O": [2.32]}, "guest_off_its_site_Å": 1.57, "largest_move_of_a_host_atom_Å": 0.53, "the_cell's_moment_μB": 0, "highest_filled_orbital": {"eV": 2.95, "percent_on_the_guest": 11}, "lowest_empty_orbital": {"eV": 11.55, "percent_on_the_guest": 1}}}}}, "structure": {"host": {"relaxed_in": "r²SCAN", "relaxed_by": "our DFT code", "cell": {"a": 4.92, "c": 5.416}, "sites": [["Si", "3a", 0.4689, 0, "2/3"], ["O", "6c", 0.1439, 0.7308, 0.5489]], "starting_structure": "a measured one from the Crystallography Open Database"}, "defect_in_r²SCAN": {"supercell_vectors_Å": [[-4.92, -8.521, 0.0], [-9.839, 0.0, 0.0], [0.0, 0.0, -10.832]], "the_16_nearest_atoms_from_the_guest_by_charge_Å": {"+1": [["Si", 1.04, 1.17, 0.76], ["Si", -0.08, -1.29, -1.21], ["O", 1.89, 1.66, -0.48], ["O", 0.0, 2.21, 1.35], ["O", -0.59, -2.51, -0.34], ["O", -1.09, -0.68, -2.26], ["O", 1.42, -1.38, -1.69], ["O", 1.83, 0.35, 1.85], ["O", -1.08, -0.76, 3.12], ["O", -1.05, 2.75, -1.72], ["O", 2.44, -2.1, 1.32], ["O", -3.05, 1.62, -0.45], ["O", -2.53, -2.11, 1.38], ["Si", 2.39, -1.02, 2.52], ["O", -3.09, 0.4, 1.88], ["Si", -1.56, -3.22, 0.76]], "-1": [["Si", 1.54, 0.57, -0.5], ["O", 1.04, 2.09, 0.1], ["O", -0.39, -1.09, 2.3], ["Si", 1.03, -1.24, -2.03], ["O", -2.42, 0.05, 0.93], ["O", 2.49, 0.02, 0.76], ["Si", -1.77, -1.32, 1.5], ["O", -2.17, 1.31, -1.42], ["O", -1.63, -2.42, 0.33], ["O", 0.42, -2.6, -1.3], ["Si", -3.2, 0.71, -0.32], ["O", -0.1, -0.9, -3.21], ["O", 2.72, 1.31, -1.49], ["Si", 0.83, 2.99, 1.39], ["O", -0.2, 2.36, 2.49], ["Si", -0.56, -3.43, -0.35]]}}}, "notes": {"on all the methods": ["Charges from +1 to −1 were calculated, in a supercell of 72 atoms whose images lie 9.8 Å apart. There, at one mean-value k-point, away from Γ, VASP relaxed 45 defect structures with PBEsol, and then, with r²SCAN, the best at each charge that the defect held. A relaxation stops, often at its first step in the second functional, once it is predicted to gain under 4 meV more in the first or 8 meV in the second (16 after its first step), and that gain is counted. One that runs out of steps may have up to 50 meV left. The size correction (after Kumagai and Oba) uses a static permittivity of 4.4 to 4.6 by axis. Of the structures in PBEsol, 28 began from random distortions, at charges of +1, 0 and −1. Where PBEsol left other forms near the best there, the lowest few were relaxed in r²SCAN too. Last, four in PBEsol began from the best structure of a nearby charge. That stage found no clearly lower state that is counted. Since the first supercell's size can decide between close structures, two more of them, at a charge of −1, were relaxed in r²SCAN in a larger one too. No clearly lower state came of that.", "Only the nearest neighbours are listed, so longer bonds may be left out.", "Every value leaves out spin–orbit coupling, which in r²SCAN hardly changes the host's gap.", "The host was relaxed with its symmetry kept. On a coarser k-mesh that both codes took, VASP's gap with the supercell's PAW files differs from our DFT code's in HSE06 by −0.005 eV (−0.1%), and in DD-RSH-CAM by −0.001 eV (+0.0%).", "DD-RSH-CAM's share of exact exchange comes from the electronic permittivity in r²SCAN, and wasn't made self-consistent. Fitted to the screening in the random-phase approximation on r²SCAN's bands, its inverse range is 1.42 Å⁻¹.", "The search can still miss a lower structure. In 91 settled defects of a random sample, twelve further random starting structures at each charge that they held lowered the least energy at some Fermi level by over 0.1 eV in 11, in r²SCAN's first supercell. The median of those falls was 0.4 eV (17% of the gap), and the largest 1.9 eV. Counting unstable charges too, 27 of 424 states fell by over 0.1 eV. This record's values include no such further random structures.", "To scale any error here, 0.1 eV is 1.3% of this crystal's gap in HSE06. The tests and other runs of ours that the methods' notes cite mostly used earlier builds of the programs."], "on r²SCAN": ["Aligned by the mean electrostatic potential, HSE06's valence-band top lies 0.89 eV below r²SCAN's, and its conduction-band bottom 0.30 eV above r²SCAN's, whose gap is 6.60 eV with the supercell's settings. Unless it is said below, a deep level stays put while those edges move, so its depth changes by that edge's shift.", "With r²SCAN, VASP also relaxed the states that are stable or nearly so in a larger supercell, of 162 atoms whose images lie 13.8 Å apart, and corrected them likewise. That changed their energies by −0.01 eV at +1, −0.04 eV at 0 and −0.08 eV at −1. The results include those changes, while the structures and the relaxation that follows a capture are the first cell's. Any other charge takes the change of the nearest one that was repeated. Counting from the valence-band top, the first cell alone gave (+1/−1) at 5.27 eV.", "The level (+1/−1) takes more than one electron at once (negative U), and there the charge 0 lies 0.22 eV higher.", "At a charge of +1, it has 2 Si at 1.74 to 1.77 Å, where O had 2 Si at 1.61 Å. At a charge of −1, it has 1 Si at 1.71 Å, where O had 2 Si at 1.61 Å (of which 1 Si is now 2.59 Å away), and lies 1.4 Å off the site.", "At a charge of −1 the defect can capture a hole from the valence-band top, which frees 5.01 eV. The atoms then move, by 10.6 amu^½ Å in mass-weighted distance, and give 2.75 eV to phonons, so the emission peaks at 2.27 eV. Of that relaxation, 0.37 eV is the correction for the cell's size, mostly for the ions' polarisation beyond it. The motion and its forces are only those within the cell. By the forces that set off that motion, the phonons' mean energy is 62 meV. That makes the band 0.97 eV wide at half its height in the cold, and 1.06 eV at 300 K. The two states' parabolas cross 0.47 eV up, which is the classical barrier to capture without light. Any error in HSE06's gap passes into these energies. This capture is at the level (0/−1), 5.01 eV above the valence-band top and 2.78 eV below the conduction-band bottom. That isn't among the levels above, since the state at a charge of 0 misses being stable by 0.22 eV where it comes nearest. In that state, with one unpaired electron and 54% of the atoms' spin on one Si, it has 1 Si at 1.58 Å, where O had 2 Si at 1.61 Å (of which 1 Si is now 2.81 Å away), and one Si atom has moved 1.0 Å away from the defect's site. Stiff modes rule the phonons' mean energy, and far softer ones the atoms' motion, so that Huang–Rhys factor can't be trusted. The hole is taken from its band's edge, though by this method it first traps itself in this crystal, by 0.68 eV, which would lower the zero-phonon line by as much. In our tests of an earlier version of this method in GaN, emission peaks were 0.15 to 0.9 eV too low, or 4 to 26% of its gap.", "F₂ and O₂ are taken as no richer than at 1000 K and 1 bar, and all else is at 0 K. With the Fermi level less than 2.91 eV above the valence-band top, or less than 0.23 eV below the conduction-band bottom, its energy is below zero, so it would form until it had pushed the Fermi level back.", "HSE06 often makes so wide a gap too narrow, by a few tenths of an eV or, in the widest, by over 2 eV, so levels may lie further from one edge or both than is given, and one just inside the true gap may be missed. The edges' error also passes into the formation energies of charged states, and of those with a shallow or localised carrier.", "The chemical potentials rest on energies at 0 K in r²SCAN, by our DFT code, of the elements, the host and any competing phases, each relaxed within its symmetry and searched for lower magnetic states in small cells. Those phases were picked from lists of known and predicted crystals by earlier calculations and learned potentials' estimates, so one may have been missed. Unmeasured cells that seem to be only the host with a little of the guest weren't counted.", "The potentials depend on a compound of which our lists have no measured structure. If it isn't really so stable, the defect would usually cost less.", "Between the charges +1 and −1 this F's Bader charge changes by only 0.01 e, so the carriers that make that difference probably lie mostly on the host's atoms."], "on HSE06": ["Our DFT code then relaxed the perfect cell and four of the defect's structures in HSE06, on the same lattice. The perfect cell's atoms moved by up to 0.02 Å, which gained 0.04 eV, and the defect's structures were given the same moves beforehand. The valence-band top and the gap of 7.82 eV are HSE06's by our DFT code for the crystal's own cell, whose atoms were relaxed likewise, but on a k-mesh and with its symmetry kept. That widened the gap by 0.03 eV.", "At each structure's end our DFT code searched for a lower electronic state, with the net spin free. The atoms were held in that search, so it can miss a state that is lower only once they have moved. For the states that count it found none more than 0.03 eV lower.", "At a charge of −1 the defect was also relaxed from the structure and spin that it has in DD-RSH-CAM, which gave the state that counts, whose gain on relaxing is from there.", "With r²SCAN, VASP also relaxed the states that are stable or nearly so in a larger supercell, of 162 atoms whose images lie 13.8 Å apart, and corrected them likewise. That changed their energies by −0.01 eV at +1, −0.04 eV at 0 and −0.08 eV at −1. HSE06 wasn't run in that cell, and its energies at those charges are given the same changes. Any other charge takes the change of the nearest one that was repeated.", "As the Fermi level rises through the gap, the defect's charge goes from +1 to −1. (+1/−1) lies 5.23 eV above the valence-band top and 2.59 eV below the conduction-band bottom. It takes more than one electron at once (negative U), and there the charge 0 lies 0.28 eV higher.", "Counting from the valence-band top, the study from r²SCAN's energies, in HSE06's gap of 7.79 eV on r²SCAN's structure, has (+1/−1) at 5.24 eV.", "At a charge of +1, it has 2 Si at 1.73 to 1.76 Å, where O had 2 Si at 1.61 Å. At a charge of −1, it has 1 Si at 1.70 Å, where O had 2 Si at 1.61 Å (of which 1 Si is now 2.68 Å away), and lies 1.5 Å off the site.", "The defect's own relaxation in HSE06 gained 0.01 eV at +1, 0.01 eV at 0 and 0.12 eV at −1.", "The following capture's numbers are only for information, and aren't settled, since one of its two states isn't counted as stable. At a charge of −1 the defect can capture a hole from the valence-band top, which frees 4.95 eV. The atoms then move, by 11.4 amu^½ Å in mass-weighted distance, and give 3.08 eV to phonons, so the emission peaks at 1.86 eV. Of that relaxation, 0.37 eV is the correction for the cell's size, mostly for the ions' polarisation beyond it. The motion and its forces are only those within the cell. Any error in HSE06's gap passes into these energies. So this capture's relaxation may include a step from one well to another, which one pair of parabolas doesn't describe, and no phonon energy, Huang–Rhys factor, barrier or width is given. This capture is at the level (0/−1), 4.95 eV above the valence-band top and 2.88 eV below the conduction-band bottom. That isn't among the levels above, since the state at a charge of 0 misses being stable by 0.28 eV where it comes nearest. In that state, with one unpaired electron and 58% of the atoms' spin on one Si, it has 1 Si at 1.57 Å, where O had 2 Si at 1.61 Å (of which 1 Si is now 2.82 Å away), and one Si atom has moved 1.0 Å away from the defect's site.", "HSE06 often makes so wide a gap too narrow, by a few tenths of an eV or, in the widest, by over 2 eV, so levels may lie further from one edge or both than is given, and one just inside the true gap may be missed."], "on DD-RSH-CAM": ["Our DFT code then relaxed the perfect cell and four of the defect's structures in DD-RSH-CAM, on the same lattice. The perfect cell's atoms moved by up to 0.10 Å, which gained 1.10 eV, and the defect's structures were given the same moves beforehand. The valence-band top and the gap of 10.96 eV are DD-RSH-CAM's by our DFT code for the crystal's own cell, whose atoms were relaxed likewise, but on a k-mesh and with its symmetry kept. That widened the gap by 0.13 eV. DD-RSH-CAM's share of exact exchange falls from 100% at short range to 42% at long range, which is the inverse of the crystal's electronic permittivity, and is half way between at 0.3 Å.", "At each structure's end our DFT code searched for a lower electronic state, with the net spin free. The atoms were held in that search, so it can miss a state that is lower only once they have moved. For the states that count it found none more than 0.03 eV lower.", "At a charge of −1 the defect was also relaxed from the structure and spin that it has in HSE06, which gave no clearly lower state that it holds tightly.", "With r²SCAN, VASP also relaxed the states that are stable or nearly so in a larger supercell, of 162 atoms whose images lie 13.8 Å apart, and corrected them likewise. That changed their energies by −0.01 eV at +1, −0.04 eV at 0 and −0.08 eV at −1. DD-RSH-CAM wasn't run in that cell, and its energies at those charges are given the same changes. Any other charge takes the change of the nearest one that was repeated.", "As the Fermi level rises through the gap, the defect's charge goes from +1 to −1. (+1/−1) lies 7.47 eV above the valence-band top and 3.49 eV below the conduction-band bottom. It takes more than one electron at once (negative U), and there the charge 0 lies 0.17 eV higher.", "Counting from the valence-band top, the study from r²SCAN's energies, in HSE06's gap of 7.8 eV, has (+1/−1) at 5.24 eV. That puts (+1/−1) 2.56 eV below HSE06's conduction-band bottom.", "At a charge of +1, it has 2 Si at 1.72 Å, where O had 2 Si at 1.59 Å. At a charge of −1, it has 1 Si at 1.66 Å, where O had 2 Si at 1.59 Å (of which 1 Si is now 2.68 Å away), and lies 1.6 Å off the site.", "The defect's own relaxation in DD-RSH-CAM gained 0.04 eV at +1, 0.10 eV at 0 and 0.22 eV at −1.", "The following capture's numbers are only for information, and aren't settled, since one of its two states isn't counted as stable. At a charge of −1 the defect can capture a hole from the valence-band top, which frees 7.30 eV. The atoms then move, by 11.4 amu^½ Å in mass-weighted distance, and give 3.58 eV to phonons, so the emission peaks at 3.72 eV. Of that relaxation, 0.39 eV is the correction for the cell's size, mostly for the ions' polarisation beyond it. The motion and its forces are only those within the cell. Any error in DD-RSH-CAM's gap passes into these energies. So this capture's relaxation may include a step from one well to another, which one pair of parabolas doesn't describe, and no phonon energy, Huang–Rhys factor, barrier or width is given. This capture is at the level (0/−1), 7.30 eV above the valence-band top and 3.67 eV below the conduction-band bottom. That isn't among the levels above, since the state at a charge of 0 misses being stable by 0.17 eV where it comes nearest. In that state, with one unpaired electron and 59% of the atoms' spin on one Si, it has 1 Si at 1.54 Å, where O had 2 Si at 1.59 Å (of which 1 Si is now 2.78 Å away), and one Si atom has moved 1.0 Å away from the defect's site.", "In our tests on oxides of Zn, Cd or main-group metals, DD-RSH-CAM's gap was usually wider than the measured one, in nine of them by 0.7 eV on average. So this gap may be too wide, and levels may lie nearer one edge or both than is given."]}, "run_times": ["HSE06 single point, with a search for lower states, in our DFT code, 2 runs (72 atoms): 15 to 18 s each on one H200.", "HSE06 relaxation, with a search for lower states, in our DFT code, 2 runs (72 atoms): 12 s each on one H200.", "HSE06 band edges of the host in our DFT code (9 atoms): 10 s on 16 vCPUs (AMD EPYC).", "HSE06 relaxation of the host's own cell in our DFT code (9 atoms): 19 s on 8 vCPUs (AMD EPYC).", "HSE06 band edges of the host in our DFT code (9 atoms): 29 s on 8 vCPUs (Intel Xeon).", "HSE06 relaxation, with a search for lower states, in our DFT code, 3 runs (72 atoms): 17 to 20 s each on one H100.", "DD-RSH-CAM single point, with a search for lower states, in our DFT code, 2 runs (72 atoms): 16 to 25 s each on one H200.", "DD-RSH-CAM relaxation, with a search for lower states, in our DFT code, 5 runs (72 atoms): 19 to 33 s each on one H200.", "DD-RSH-CAM band edges of the host in our DFT code (9 atoms): 22 s on 16 vCPUs (AMD EPYC).", "DD-RSH-CAM relaxation of the host's own cell in our DFT code (9 atoms): 56 s on 8 vCPUs (AMD EPYC).", "DD-RSH-CAM band edges of the host in our DFT code (9 atoms): 30 s on 8 vCPUs (AMD EPYC).", "DD-RSH-CAM relaxation, with a search for lower states, in our DFT code (72 atoms): 21 s on one H100.", "HSE06 single point of a reference in our DFT code, 2 runs (2 atoms): 5 to 10 s each on 8 vCPUs (AMD EPYC).", "r²SCAN single point, with a search for lower states, in our DFT code, 3 runs (72 atoms): 34 to 66 s each on 8 vCPUs (AMD EPYC, Intel Xeon).", "r²SCAN single point of a reference in our DFT code, 2 runs (2 atoms): 5 to 12 s each on 8 vCPUs (AMD EPYC).", "G₀W₀ of the host in our DFT code (9 atoms): 6 s on 16 vCPUs (AMD EPYC).", "G₀W₀ of a doped supercell in our DFT code, 2 runs (72 atoms): 59 to 164 s each on 16 vCPUs (AMD EPYC)."]}